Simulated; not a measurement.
{"formula": "KPuO2", "space_group": "R-3m", "property": "altermagnetism and spin splitting", "method": {"name": "r²SCAN+U (U = 1 eV on Pu)", "program": "dft", "known_error": "Its classing of a given order agreed with a second analysis for all 137 antiferromagnets in our tests, so it is as sure as the calculated order and structure."}, "notes": ["These values belong to the calculated collinear order, which may well not be the real one, and another order would have others.", "The values leave out spin–orbit coupling.", "The remaining notes are on the crystal's structure and ground state.", "The moments on plutonium are the spins alone, without the orbital moment, which opposes the spin and is usually as large or larger. The real moments on plutonium, and their order, may be quite different, or they may vanish. With five 5f electrons plutonium's real moment is about 1 μB at most, and with six it is zero, so a larger spin here doesn't mean a larger real moment.", "With spin–orbit coupling a gap in r²SCAN+U is usually too narrow, so it needn't be nearer the real one than the gap without.", "r²SCAN+U can choose the wrong magnetic order, or give one to a crystal that really has none."], "caution": "The crystal's structure or ground state is in some doubt; see the notes after the results.", "structure": {"cell": {"a": 3.61, "c": 18.593}, "sites": [["K", "3a", 0, 0, 0], ["Pu", "3b", 0, 0, 0.5], ["O", "6c", 0, 0, 0.2304]], "relaxed_in": "r²SCAN+U (U = 1 eV on Pu)", "starting_structure": "a calculated one from the Alexandria database"}, "values": {"is_altermagnet": false, "largest_spin_moment_within_a_sphere_μB": 4.41}, "ground_state": {"method": "r²SCAN+U", "program": "dft", "energy_above_hull_meV_per_atom": 0, "magnetic_order": "antiferromagnetic"}, "notes_on_the_results": {"notes": ["In the calculated order, spins are opposed in 2/3 of the Pu–Pu pairs at 3.61 Å. The real crystal's pattern can be another.", "It isn't an altermagnet, since a translation takes one spin's atoms to the other's, which makes the two spins' bands the same at every k-point. None of the orders that were searched is one.", "The remaining notes are on the crystal's structure and ground state.", "An order of the f orbitals strains the crystal by up to 0.8%, which is averaged out in the structure that is given."]}}